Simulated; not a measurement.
{"formula": "BiMnSbO6", "space_group": "P-31c", "property": "Raman spectrum", "method": {"name": "harmonic modes at Γ, from force constants by displacements in r²SCAN+U, and Raman tensors by perturbation theory in PBEsol, with Placzek's formula for a powder's areas at 532 nm and 300 K, off resonance", "program": "The DFT code, with our own scripts for the modes, their symmetries and their areas", "known_error": "In our tests on 11 magnets with a gap, ten of them with a U, half of 62 measured Raman lines were met within 1.2%, and nine in ten within 3.8%."}, "notes": ["Strongest means of largest area. Widths aren't calculated, and a narrow line may stand taller.", "At third order the DFT code takes a magnet only in a GGA without a U, whose gap is usually far too narrow, and the response may then be several times too large. So the lines' areas, the permittivity and any longitudinal frequency are unsettled, and nothing that rests on them counts as a value.", "Only a few kinds of bond are examined in naming a mode's motion, so it may also stretch others.", "The magnetic order has less symmetry than the atoms, and the modes are averaged over its domains, so any splitting that it causes is left out.", "Scattering by magnons is left out.", "The vibrations are calculated without spin–orbit coupling, which can shift them with such heavy atoms.", "The remaining notes are on the crystal's structure and ground state.", "In our tests on oxides, the gap in r²SCAN with a U missed measured ones by 0.5 eV on average, and was about as often too wide as too narrow.", "With spin–orbit coupling a gap in r²SCAN+U is usually too narrow, so it needn't be nearer the real one than the gap without.", "r²SCAN+U can choose the wrong magnetic order, or give one to a crystal that really has none."], "caution": "Some of these results are doubtful; see the notes after them.", "values": {"lines_allowed_by_symmetry": 11, "strongest_line_cm-1": null, "strongest_line_percent_of_area": null, "strongest_line_efficiency_1e-9_per_cm_per_sr": null, "total_efficiency_1e-9_per_cm_per_sr": null, "lines": [{"frequency_cm-1": 101, "symmetry": "Eg", "area_percent_of_strongest": null, "kinetic_energy_and_motion": "Sb 49%, O 32%, Mn 19%"}, {"frequency_cm-1": 239, "symmetry": "Eg", "area_percent_of_strongest": null, "kinetic_energy_and_motion": "O 94%"}, {"frequency_cm-1": 321, "symmetry": "Eg", "area_percent_of_strongest": null, "kinetic_energy_and_motion": "O 72%, Sb 26%"}, {"frequency_cm-1": 345, "symmetry": "A1g", "area_percent_of_strongest": null, "kinetic_energy_and_motion": "O 100%"}, {"frequency_cm-1": 383, "symmetry": "Eg", "area_percent_of_strongest": null, "kinetic_energy_and_motion": "Mn 52%, O 34%"}, {"frequency_cm-1": 486, "symmetry": "Eg", "area_percent_of_strongest": null, "kinetic_energy_and_motion": "O 87%; stretches Mn–O"}, {"frequency_cm-1": 520, "symmetry": "Eg", "area_percent_of_strongest": null, "kinetic_energy_and_motion": "O 96%; stretches Mn–O"}, {"frequency_cm-1": 556, "symmetry": "Eg", "area_percent_of_strongest": null, "kinetic_energy_and_motion": "O 91%; stretches Sb–O"}, {"frequency_cm-1": 616, "symmetry": "A1g", "area_percent_of_strongest": null, "kinetic_energy_and_motion": "O 100%; stretches Mn–O"}, {"frequency_cm-1": 658, "symmetry": "Eg", "area_percent_of_strongest": null, "kinetic_energy_and_motion": "O 95%; stretches Sb–O"}, {"frequency_cm-1": 671, "symmetry": "A1g", "area_percent_of_strongest": null, "kinetic_energy_and_motion": "O 100%; stretches Sb–O"}], "optical_modes_by_where_symmetry_allows_them": {"Raman": "3A1g + 8Eg", "infrared": "5A2u + 9Eu", "neither Raman nor infrared": "4A1u + 5A2g"}, "mean_electronic_permittivity_in_PBEsol": null}, "structure": {"cell": {"a": 5.138, "c": 9.971}, "sites": [["Bi", "2b", 0, 0, 0], ["Mn", "2c", "1/3", "2/3", 0.25], ["Sb", "2d", "2/3", "1/3", 0.25], ["O", "12i", 0.0112, 0.3765, 0.1426]], "relaxed_in": "r²SCAN+U (U = 1.7 eV on Mn)", "starting_structure": "a guess, made by putting other elements into another crystal's structure, and relaxing or resizing it with learned potentials"}, "ground_state": {"method": "r²SCAN+U", "program": "dft", "energy_above_hull_meV_per_atom": 0, "magnetic_order": "antiferromagnetic"}, "notes_on_the_results": {"notes": ["By the unsettled areas, the line of largest area, at 671 cm⁻¹ and of symmetry A1g, has an efficiency of 1946 × 10⁻⁹ per cm and steradian, and 45% of the area of all the lines. Together, they have 4371 × 10⁻⁹ per cm and steradian.", "In the vibration at 671 cm⁻¹, with the largest move of an atom taken as 0.1 Å, the first-order changes of length include +0.02 Å for Mn–O (1.91 Å long), +0.09 Å for Sb–O (1.98 Å long) and −0.08 Å for Bi–O (2.38 Å long).", "With a least direct gap of only 1.49 eV in PBEsol, the Raman strengths are rough, and in our test a gap of 1.2 eV gave ZnO the wrong strongest line. They grow fast as a gap narrows, so any error in the gap shows in them, and a laser of 2.33 eV that is near the real gap, or above it, gives other strengths, by resonance.", "A separate calculation of its harmonic spectrum, by frozen waves, found no imaginary mode at its own wavevectors.", "The remaining notes are on the crystal's structure and ground state.", "The ground state's band edges weren't searched for again with spin–orbit coupling, so its gap with that may be too wide."]}, "run_times": {"this_property": ["r²SCAN+U finite-difference Γ-point phonons with their ground state (36 atoms, 45 k-points, spin-polarised): 11 min on 16 vCPUs (AMD EPYC).", "PBEsol single point (36 atoms, 24 k-points, spin-polarised): 26 s on 4 vCPUs (Intel Xeon).", "PBEsol single point (36 atoms, 90 k-points, spin-polarised): 61 s on 16 vCPUs (Intel Xeon).", "PBEsol DFPT Raman tensors and χ⁽²⁾ with their ground state (36 atoms, 45 k-points, 360-point k-mesh for the field's response in a reduced basis, spin-polarised): 4.8 h on 32 vCPUs (AMD EPYC).", "PBEsol single point with band energies, 2 runs (36 atoms, 90 k-points, spin-polarised): 39 s (bands at 20 k-points) and 93 s (bands at 74 k-points) on 16 vCPUs (Intel Xeon).", "Together these used 158 vCPU-hours."]}}